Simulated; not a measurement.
{"formula": "SrAl4O7", "space_group": "Pmn2_1", "property": "Pockels effect", "method": {"name": "r²SCAN perturbation theory for χ⁽²⁾, the Raman tensors, the Born charges and the vibrations at Γ, in a clamped cell at 0 K and at low optical frequency", "program": "The DFT code, with our own scripts for combining those by Veithen, Gonze and Ghosez's formula", "known_error": "In our tests on ten bulk crystals with gaps over 1.5 eV in r²SCAN, a main entry was typically 16% from the measured one and 0.6 to 1.3 times it, but three or four times off against films of AlN and GaN, and other entries were rougher."}, "notes": ["r is in Voigt's notation, with x, y and z along a, b and c. Symmetry gives the entries that aren't listed, and all change sign in the inverted crystal.", "Each largest value is over all polarisations of the light and directions of the field. The field's sense, which isn't given, is the one that makes r positive, and its parts' signs follow that.", "A field E changes the refractive index n by −n³rE/2.", "The remaining notes are on the crystal's structure and ground state.", "The gap in r²SCAN is typically 20 to 30% too narrow, by our tests."], "values": {"largest_r_pm_per_V": 4.18, "largest_n3r_pm_per_V": 18.3, "largest_n3r_over_the_permittivity_along_the_field_pm_per_V": 1.66, "of_the_largest_r": {"light_polarised": "along c", "field": "along c", "electrons_part_pm_per_V": 0.33, "ions_part_pm_per_V": 3.85, "clamped_permittivity_along_the_field": 11.0, "vibrations_that_give_most": [{"frequency_cm-1": 110, "part_pm_per_V": 1.8, "kinetic_energy": "64% on Sr, 21% on O and 14% on Al"}, {"frequency_cm-1": 50, "part_pm_per_V": 1.28, "kinetic_energy": "90% on Sr"}]}, "r_pm_per_V": {"r33": 4.18, "r23": -1.72, "r51": 0.77, "r42": -0.56, "r13": 0.36}, "electrons_parts_pm_per_V": {"r33": 0.33, "r23": -0.15, "r51": 0.11, "r42": -0.15, "r13": 0.11}, "ions_parts_pm_per_V": {"r33": 3.85, "r23": -1.57, "r51": 0.66, "r42": -0.41, "r13": 0.25}, "refractive_indices_for_light_polarised": {"along a": 1.628, "along b": 1.637, "along c": 1.638}}, "measured": ["Measured on SrAl4O7 (C2/c): refractive index 1.64 (at 589 nm, greatest principal value).", "Measured on SrAl4O7 (C2/c): refractive index 1.614 (at 589 nm, least principal value).", "Measured on SrAl4O7 (C2/c): refractive index 1.623 (at 589 nm, middle principal value)."], "structure": {"cell": {"a": 12.759, "b": 5.13, "c": 4.879}, "sites": [["Sr", "2a", 0, 0.1382, 0], ["Al", "4b", 0.1186, 0.6739, 0.4429], ["Al", "4b", 0.249, 0.1751, 0.4315], ["O", "2a", 0, 0.794, 0.327], ["O", "4b", 0.1312, 0.7431, 0.7907], ["O", "4b", 0.1349, 0.3459, 0.3608], ["O", "4b", 0.2235, 0.8589, 0.2882]], "relaxed_in": "r²SCAN", "starting_structure": "a calculated one from the Alexandria database"}, "ground_state": {"method": "r²SCAN", "program": "dft", "energy_above_hull_meV_per_atom": 81, "magnetic_order": "none"}, "notes_on_the_results": {"notes": ["The electrons' response keeps r²SCAN's own gap, which is about 4.8 eV on its k-mesh, though a mesh can miss the band edges. The cell is clamped, as above its acoustic resonances, so the part that a piezoelectric strain adds is left out.", "The product n³r is largest for about the same light and field as r.", "The ratio of n³r to the clamped permittivity along the field is largest for about the same light and field as r.", "The remaining notes are on the crystal's structure and ground state.", "Another structure of this formula, a measured one (COD 9007445) in space group C2/c, lies 68 meV per atom below the crystal."]}, "run_times": {"this_property": ["r²SCAN DFPT Raman tensors and χ⁽²⁾ with their ground state (24 atoms, 24 k-points, 50-point k-mesh for the density and further k-points of its own for the field's response): 77 s on 16 vCPUs (Intel Xeon).", "r²SCAN DFPT Γ-point phonons, permittivity and Born charges with their ground state (24 atoms, 32 k-points, further k-points of its own for the field's response): 53 s on 16 vCPUs (AMD EPYC).", "Together these used 35 vCPU-minutes."]}}